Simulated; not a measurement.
{"formula": "CaMg6VO8", "space_group": "P4/mmm", "property": "magnetic ground state among collinear orders", "method": {"name": "r²SCAN+U (U = 1 eV on V)", "program": "dft", "known_error": "On oxides and halides with a U in our tests, it told rightly whether a magnet has a net moment or is an antiferromagnet in 158 of 184, missed measured ordered moments by 0.3 μB on average, and gave an order to 10 of 11 that really have none. Its competing phases and elements may have used any of our builds. Put on one zero, their energies agreed within 0.13 meV per atom in nine of ten, but about one magnetic run in fifty ended in another state."}, "notes": ["The moments are spins alone, and a site's is that within a sphere whose radius is about 0.4 of its atom's shortest bond.", "In our tests on oxides, the gap in r²SCAN with a U missed measured ones by 0.5 eV on average, and was about as often too wide as too narrow."], "caution": "Some of these results are doubtful; see the notes after them.", "values": {"magnetic_order": "antiferromagnetic", "kind_of_order_is_decided_in_this_method": true, "net_moment_μB_per_formula_unit": 0.0, "site_moments_μB": {"V": [2.22, -2.22]}, "list_of_orders": [{"order": "the ground state's order (spins opposed in all of the V–V pairs at 4.33 Å and none at 8.58 Å)", "energy_meV_per_magnetic_atom": -83}, {"order": "spins opposed in all of the V–V pairs at 4.33 Å and all at 8.58 Å", "energy_meV_per_magnetic_atom": -83}, {"order": "spins opposed in half of the V–V pairs at 4.33 Å and all at 8.58 Å", "energy_meV_per_magnetic_atom": -43}, {"order": "spins opposed in half of the V–V pairs at 4.33 Å and none at 8.58 Å", "energy_meV_per_magnetic_atom": -43}, {"order": "parallel spins", "energy_meV_per_magnetic_atom": 0}]}, "structure": {"cell": {"a": 4.327, "c": 8.589}, "sites": [["Ca", "1a", 0, 0, 0], ["Mg", "1b", 0, 0, 0.5], ["Mg", "1d", 0.5, 0.5, 0.5], ["Mg", "4i", 0, 0.5, 0.2574], ["V", "1c", 0.5, 0.5, 0], ["O", "2e", 0, 0.5, 0.5], ["O", "2f", 0, 0.5, 0], ["O", "2g", 0, 0, 0.2651], ["O", "2h", 0.5, 0.5, 0.2552]], "relaxed_in": "r²SCAN+U (U = 1 eV on V)", "starting_structure": "a calculated one from the Materials Project"}, "ground_state": {"method": "r²SCAN+U", "program": "dft", "energy_above_hull_meV_per_atom": 77}, "notes_on_the_results": {"notes": ["By their coarse meshes of k-points, the list's energies can be several meV off.", "Learned potentials relaxed some other structures of this formula and put them higher, and DFT didn't calculate them, so one may still be lower.", "The lowest calculated mixture of competing phases rests on the fitted energy of V, with which that metal's compounds are usually off by 0.1 eV for each of its atoms, and seldom by over 0.3. Alloys and other metal-rich compounds of V are left out in r²SCAN+U, and one of them might lower the mixture.", "Spins are opposed in all of the V–V pairs at 4.33 Å and in none at 6.12 Å. The spins form alternating (110) layers, 3.1 Å apart. The pairs that O bridges at over 140° are V–O–V at 4.33 Å (180°), all opposed.", "This is the lowest state found from seven collinear starts. The list's distances and energies, per V, are from rougher runs with fewer k-points, on the structure relaxed from parallel spins. With the two compared states relaxed and with the full k-points, this state lies 84 meV per V below parallel spins. The list leaves out further states, from 0.0 up."]}}